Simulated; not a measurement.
{"formula": "MnTi5S10", "space_group": "P-3m1", "property": "band gap", "method": {"name": "HSE06, without phonons or spin–orbit coupling", "program": "dft", "known_error": "In our tests on 44 magnetic insulators of 3d metals, HSE06 missed the measured gap, mostly an edge of absorption, by 0.7 eV on average, and was usually too wide."}, "notes": ["Whether the gap is direct is left open, since the calculated cell is nearly 5 copies of a smaller one, whose bands it folds together.", "HSE06 can hold up moments and open a false gap in a compound that is really a metal, as many with one d electron or a mixed valence are.", "The remaining notes are on the crystal's structure and ground state.", "Without a U, r²SCAN+rVV10 can turn an insulating sulfide or selenide with moments into a metal, as r²SCAN did GaV₄S₈ in our tests, though most such metals had no gap in HSE06 either.", "r²SCAN+rVV10 can give a metal moments that are too large, or that the real one lacks, and can choose the wrong order."], "caution": "The crystal's structure or ground state is in some doubt; see the notes after the results.", "structure": {"cell": {"a": 3.44, "c": 28.86}, "sites": [["Mn", "1a", 0, 0, 0], ["Ti", "1b", 0, 0, 0.5], ["Ti", "2c", 0, 0, 0.1065], ["Ti", "2c", 0, 0, 0.3022], ["S", "2d", "1/3", "2/3", 0.0526], ["S", "2d", "1/3", "2/3", 0.2537], ["S", "2d", "1/3", "2/3", 0.4517], ["S", "2d", "1/3", "2/3", 0.6496], ["S", "2d", "1/3", "2/3", 0.8473]], "relaxed_in": "r²SCAN+rVV10", "starting_structure": "a calculated one from the Materials Project"}, "values": {"band_gap_eV": 0.53, "gap_type": null, "least_direct_gap_eV": null}, "ground_state": {"method": "r²SCAN+rVV10", "program": "dft", "energy_above_hull_meV_per_atom": 59, "band_gap_eV": 0.0, "magnetic_order": "ferrimagnetic", "kind_of_order_is_decided_in_this_method": false}, "notes_on_the_results": {"notes": ["The structure was relaxed as a metal's, since r²SCAN+rVV10 leaves it no gap.", "The remaining notes are on the crystal's structure and ground state.", "The magnetic order is undecided, since the lowest states are too close to rank with confidence."]}, "run_times": {"this_property": ["HSE06 single point with band energies, 3 runs (16 atoms, 64 k-points, spin-polarised): from 71 s (bands at 1 k-point) to 91 s (bands at 7 k-points) on 16 vCPUs (AMD EPYC), summing to 4.1 min.", "HSE06 single point with band energies (16 atoms, 64 k-points, bands at 8 k-points, spin-polarised): 53 s on 32 vCPUs (AMD EPYC).", "PBEsol+U single point, 2 runs (16 atoms, 25 k-points, spin-polarised): 8 to 10 s each on 4 vCPUs (AMD EPYC).", "PBEsol+U search for the lowest filling of the orbitals (16 atoms, 25 k-points, spin-polarised, light settings): 4.7 min on 4 vCPUs (AMD EPYC).", "Together these used 1.9 vCPU-hours."]}}